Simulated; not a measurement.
{"formula": "Ba6SrZr(BO3)6", "space_group": "R-3", "property": "dielectric response", "method": {"name": "r²SCAN perturbation theory, at 0 K", "program": "dft", "known_error": "In our tests against measurements, in r²SCAN, electronic permittivities under 5, in transition metals' compounds, were typically 10% off (4 crystals), and static ones under 20 were 4% off (85, mostly measured at room temperature)."}, "notes": ["The indices and the reflectance, at normal incidence, hold well below the gap and above the vibrations, and the polarisability is by Clausius and Mossotti's relation. A single permittivity is a mean over directions, and the single index and the reflectance follow from the mean electronic permittivity. The principal indices are listed lowest first, and the birefringence is their spread.", "Tensors have x along a and y in the plane of a and b, and a Born tensor is that of the atom at its site's listed position, with a row for each direction of the field. An element's sites are numbered in the structure's order.", "The listed frequencies are harmonic, at Γ and transverse, with each degenerate set given once. Stability away from Γ wasn't calculated.", "The remaining notes are on the crystal's structure and ground state.", "The gap in r²SCAN is typically 20 to 30% too narrow, by our tests."], "values": {"static_permittivity": 11.9, "electronic_permittivity": 3.16, "ionic_permittivity": 8.76, "refractive_index": 1.78, "principal_refractive_indices": [1.772, 1.772, 1.786], "birefringence": 0.014, "reflectance_below_the_gap": 0.078, "electronic_polarisability_Å3_per_formula_unit": 46.8, "static_permittivity_tensor": [[12.1, 0, 0], [0, 12.1, 0], [0, 0, 11.6]], "electronic_permittivity_tensor": [[3.14, 0, 0], [0, 3.14, 0], [0, 0, 3.19]], "born_charges_e": [{"site": "Ba", "mean": 2.68, "tensor": [[2.76, 0.27, 0.17], [0.21, 2.74, 0.06], [0.23, -0.03, 2.53]]}, {"site": "Sr", "mean": 2.54, "tensor": [[2.37, -0.08, 0], [0.08, 2.37, 0], [0, 0, 2.88]]}, {"site": "Zr", "mean": 5.15, "tensor": [[5.18, 0.02, 0], [-0.02, 5.18, 0], [0, 0, 5.08]]}, {"site": "B", "mean": 2.12, "tensor": [[2.36, -0.87, -0.2], [-0.79, 1.32, -1.02], [-0.23, -0.71, 2.67]]}, {"site": "O1", "mean": -1.98, "tensor": [[-2.25, 0.44, -0.22], [0.54, -1.94, 0.38], [-0.29, 0.34, -1.73]]}, {"site": "O2", "mean": -1.94, "tensor": [[-1.89, -0.14, 0], [-0.26, -1.87, -0.34], [-0.15, -0.29, -2.07]]}, {"site": "O3", "mean": -2.16, "tensor": [[-1.62, 0.26, -0.19], [0.25, -2.12, 1.0], [-0.26, 1.08, -2.72]]}], "infrared_active_frequencies_cm-1": [72, 72, 89, 99, 119, 129, 143, 147, 165, 175, 187, 195, 220, 222, 240, 249, 279, 292, 313, 322, 559, 562, 604, 615, 742, 748, 908, 914, 1134, 1166, 1293, 1314], "permittivity_that_each_adds": [0.28, 0.47, 0.41, 0.58, 0.04, 0.71, 1.13, 0.52, 1.47, 0.16, 0.33, 0.03, 0.1, 0.18, 0.27, 0.49, 0.01, 0.06, 0.44, 0.49, 0.01, 0.03, 0.0, 0.01, 0.07, 0.0, 0.04, 0.01, 0.2, 0.06, 0.15, 0.0], "other_optical_frequencies_cm-1": [68, 78, 86, 101, 109, 129, 146, 156, 181, 190, 193, 211, 246, 249, 267, 304, 331, 350, 561, 565, 612, 622, 755, 761, 919, 943, 1137, 1241, 1304, 1304], "highest_polar_longitudinal_frequency_cm-1": 1346}, "structure": {"cell": {"a": 12.982, "c": 9.627}, "sites": [["Ba", "18f", 0.0371, 0.4678, 0.3092], ["Sr", "3a", 0, 0, 0], ["Zr", "3b", 0, 0, 0.5], ["B", "18f", 0.0596, 0.1925, 0.2433], ["O", "18f", 0.0092, 0.2575, 0.1995], ["O", "18f", 0.0377, 0.8692, 0.1605], ["O", "18f", 0.0423, 0.1517, 0.3822]], "relaxed_in": "r²SCAN", "starting_structure": "a calculated one from the Materials Cloud three-dimensional crystals database, as copied in the data set Massive Atomic Diversity"}, "ground_state": {"method": "r²SCAN", "program": "dft", "energy_above_hull_meV_per_atom": 0, "magnetic_order": "none"}, "notes_on_the_results": {"notes": ["Of the 8.76 that the ions add to the mean permittivity, 1.47 comes from the vibration at 165 cm⁻¹ (kinetic energy 68% O and 12% Ba), 1.13 from that at 143 cm⁻¹ (50% O and 33% Ba) and 0.71 from that at 129 cm⁻¹ (39% Sr, 23% O, 18% Zr and 16% Ba). The lowest vibration that adds 0.1 or more is at 72 cm⁻¹ (88% Ba), and adds 0.28. The polar vibrations' mean frequency, weighted by what each adds and taken over inverse squares, is 135 cm⁻¹.", "The lowest optical vibration's kinetic energy is 93% Ba, and the highest one's 74% B and 26% O.", "The structure's symmetry forbids piezoelectricity."]}, "run_times": {"this_property": ["r²SCAN DFPT Γ-point phonons, permittivity and Born charges with their ground state (32 atoms, 3×3×3 k-mesh, further k-points of its own for the field's response): 65 s on 16 vCPUs (AMD EPYC)."]}}